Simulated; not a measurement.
{"formula": "Rb4KAg3F12", "space_group": "I4/mmm", "property": "relaxed structure and formation energy", "method": {"name": "r²SCAN", "program": "dft", "known_error": "On oxides and halides in our tests, it missed measured formation enthalpies by 0.07 eV per atom and volumes by 1% on average. Its competing phases and elements may have used any of our builds. Put on one zero, their energies agreed within 0.13 meV per atom in nine of ten, but about one magnetic run in fifty ended in another state."}, "notes": ["A learned potential took the relaxation's first steps, and DFT finished it. No distortion of lower symmetry was looked for, except any that an order of spins or orbitals brings, so the crystal may be unstable against one.", "The hull is built from a list of measured and predicted phases of these elements, in the same method. Most of those were relaxed by a learned potential and then loosely by DFT, which in a few left the potential's cell as it was.", "In our tests the cohesive energies of 22 transition metals missed by 0.4 eV per atom on average, and a compound carries its elements' errors in proportion.", "A label such as Ag1 counts that element's sites, in the structure's order.", "The formation energy is relative to bcc Rb, bcc K, fcc Ag and F₂ molecules.", "r²SCAN can choose the wrong magnetic order, or give one to a crystal that really has none."], "caution": "Some of these results are doubtful; see the notes after them.", "values": {"formation_energy_eV_per_atom": -2.196, "energy_above_hull_meV_per_atom": 9, "cohesive_energy_eV_per_atom": 3.35, "band_gap_eV": 0.36, "density_g_per_cm3": 4.4, "volume_Å3_per_atom": 17.6, "magnetic_order": "antiferromagnetic", "kind_of_order_is_decided_in_this_method": false, "net_moment_μB_per_formula_unit": 0.0, "dimensions_of_bonding": 3, "is_polar": false, "nearest_neighbours_Å": {"Ag–F": 2.02, "K–F": 2.36, "Rb–F": 3.14}, "neighbours": {"Rb": "12 F (8 at 3.14, 2 at 3.16 and 2 at 3.17 Å) [RbF₁₂ cuboctahedron]", "K": "6 F (2 at 2.36 and 4 at 2.45 Å) [KF₆ octahedron]", "Ag1": "6 F (2 at 2.03 and 4 at 2.13 Å) [AgF₆ octahedron]", "Ag2": "6 F (2 at 2.02, 2 at 2.20 and 2 at 2.34 Å) [AgF₆ octahedron, uneven bonds]", "F1 and F4": "2 Ag at 2.13 to 2.34 Å (180° apart) and 4 Rb at 3.14 to 3.16 Å", "F2 and F3": "1 Ag at 2.02 to 2.03 Å, 1 K at 2.36 to 2.45 Å and 4 Rb at 3.14 to 3.17 Å"}, "shortest_distances_of_other_pairs_Å": {"Rb–K": 3.85, "Rb–Ag": 3.85}, "lowest_mixture_of_other_formulas": [{"formula": "RbAgF3", "space_group": "I4/mcm", "share_of_atoms": 0.5, "formation_energy_eV_per_atom": -2.067, "structure_is_from": "the Materials Project"}, {"formula": "Rb2KAgF6", "space_group": "P2_1/c", "share_of_atoms": 0.5, "formation_energy_eV_per_atom": -2.343, "structure_is_from": "our own calculations"}], "energy_above_that_mixture_meV_per_atom": 9}, "structure": {"cell": {"a": 8.951, "c": 8.788}, "sites": [["Rb", "8f", 0.25, 0.25, 0.25], ["K", "2a", 0, 0, 0], ["Ag", "2b", 0, 0, 0.5], ["Ag", "4c", 0, 0.5, 0], ["F", "4d", 0, 0.5, 0.25], ["F", "4e", 0, 0, 0.2691], ["F", "8i", 0.2738, 0, 0], ["F", "8j", 0.2616, 0.5, 0]], "relaxed_in": "r²SCAN", "before_relaxation": {"source": "a calculated one from the Alexandria database", "space_group": "Im-3m", "cell": {"a": 9.044}, "sites": [["Rb", "8c", 0.25, 0.25, 0.25], ["K", "2a", 0, 0, 0], ["Ag", "6b", 0, 0.5, 0.5], ["F", "12d", 0.25, 0, 0.5], ["F", "12e", 0.2728, 0, 0]]}}, "notes_on_the_results": {"notes": ["The crystal's relaxation began in space group Im-3m with 20 atoms in the primitive cell, and didn't keep that symmetry.", "Through its 6 F, each Ag shares corners with 4 Ag (Ag–F–Ag 180°). That count leaves out Rb and K.", "No other structure of this formula was found to lie lower.", "The magnetic order is undecided, since the states that were compared may fill their orbitals differently.", "Against the structure on which the magnetic orders were first compared, the lowest one's relaxation strains the crystal by up to 1.0% and shifts atoms by up to 0.10 Å.", "Whether the band gap is direct is left open, since the calculated cell, of 40 atoms, is nearly 8 copies of a smaller one, whose bands it folds together.", "Without a U, the gap in r²SCAN of a compound with moments on an open d shell can be several times too narrow."]}, "run_times": {"relaxation_and_ground_state": ["The learned potential PET-MAD, first guess at the structure, which DFT may not use (20 atoms): 10 s on 4 vCPUs (Intel Xeon).", "r²SCAN single point, 10 runs (20 atoms): from 8 s (5×5×5 k-mesh, light settings) to 24 s (3×3×3 k-mesh, spin-polarised) on 4 vCPUs (Intel Xeon), summing to 2.5 min.", "r²SCAN single point, 14 runs (spin-polarised): from 6 s (40 atoms, 54 k-points, light settings) to 23 s (40 atoms, 128 k-points) on 16 vCPUs, summing to 2.9 min.", "r²SCAN relaxation, 4 runs (spin-polarised): from 11 s (20 atoms, 5×5×5 k-mesh, 5 steps) to 60 s (40 atoms, 54 k-points, 6 steps) on 16 vCPUs, summing to 1.7 min.", "r²SCAN single point with band energies, 2 runs (40 atoms, 128 k-points, spin-polarised): 37 s (bands at 43 k-points) and 1.7 min (bands at 25 k-points) on 16 vCPUs.", "Together these used 2.0 vCPU-hours."]}}